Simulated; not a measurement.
{"formula": "Na6BrCl5", "space_group": "C2/m", "property": "refractive index and optical absorption", "method": {"name": "r²SCAN by independent particles, moved to HSE06's gap, without excitons, local fields, phonons or spin–orbit coupling", "program": "dft", "known_error": "In our tests on 54 crystals with direct gaps over 1.2 eV, it missed the refractive index measured below the gap by 3% on average, while Abbe numbers were about a quarter too high, and absorption near the edge was often only half the measured."}, "notes": ["The onsets rest on HSE06's gap, which is too narrow in such halides, and leave out excitons, which lower a real edge and so take back part of that error. In our tests on five, that gap lay from 1.5 eV under the measured edge of absorption to 0.3 above it.", "The remaining notes are on the crystal's structure and ground state.", "The gap of a halide in r²SCAN is typically 25 to 35% too narrow, by our tests."], "caution": "Some of these results are doubtful; see the notes after them.", "structure": {"cell": {"a": 6.943, "b": 12.023, "c": 6.94, "beta": 109.48}, "sites": [["Na", "4i", 0.257, 0, 0.7449], ["Na", "8j", 0.2443, 0.3289, 0.7464], ["Br", "2a", 0, 0, 0], ["Cl", "2d", 0, 0.5, 0.5], ["Cl", "4g", 0, 0.3334, 0], ["Cl", "4h", 0, 0.1662, 0.5]], "relaxed_in": "r²SCAN", "starting_structure": "a calculated one from the Alexandria database"}, "values": {"refractive_index_at_long_wavelengths": 1.6, "electronic_permittivity": 2.57, "refractive_index_at_589_nm": 1.62, "birefringence_at_long_wavelengths": 0.0, "birefringence_at_589_nm": 0.0, "abbe_number": 46, "onset_of_direct_absorption_at_1_per_μm_eV": 6.2, "onset_above_band_gap_eV": 0.03, "onset_of_direct_absorption_at_10_per_μm_eV": 6.96, "direct_absorption_at_589_nm_per_μm": 0, "efficiency_of_an_ideal_solar_cell_0.5_μm_thick_by_direct_absorption_percent": 0.0}, "ground_state": {"method": "r²SCAN", "program": "dft", "energy_above_hull_meV_per_atom": 4, "magnetic_order": "none"}, "notes_on_the_results": {"notes": ["Every transition is moved up by 0.53 eV, which makes the least direct gap 6.17 eV, as in HSE06. That is also its band gap.", "The transition across r²SCAN's least direct gap, at Γ, is allowed: its Kane energy 2|p|²/m is 7.30 eV, as a mean over polarisations. That is summed over the 3 transitions within about 0.03 eV of the lowest.", "The polarisations' onsets lie close together: their spread, from where one reaches 1 per μm to where all do, is 0.03 eV.", "Up to 13 eV, the mean ε₂, smoothed by 0.1 eV, has peaks of 5.1 at 9.8 eV and 4.7 at 11.9 eV.", "Spin–orbit coupling, which is left out, narrows the band gap by 0.09 eV, and may move the onsets by as much."]}, "run_times": {"this_property": ["HSE06 single point with band energies (12 atoms, 3×3×3 k-mesh, bands at 6 k-points): 8 s on 16 vCPUs (AMD EPYC).", "r²SCAN single point with independent-particle optics (12 atoms, 4×4×4 k-mesh, 104 bands, k·p interpolation between the k-points): 2.1 min on 4 vCPUs (Intel Xeon).", "r²SCAN single point with independent-particle optics (12 atoms, 4×4×4 k-mesh, 1 k-point for the optics, 33 empty bands): 20 s on 4 vCPUs (Intel Xeon).", "Together these used 12 vCPU-minutes."]}}